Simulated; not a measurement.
{"formula": "Li4Cr3VO8", "space_group": "P2/m", "property": "effective masses", "method": {"name": "r²SCAN+U without spin–orbit coupling or phonons, as the bare bands' conductivity masses, averaged over each edge's carriers at 300 K", "program": "The DFT code and BoltzTraP2 26.3.1"}, "notes": ["A carrier's mass is the harmonic mean over directions.", "The distance to the next band is the least at one k-point, among the states within 0.1 eV of the edge.", "The moments are held in their order, which a real crystal may have lost at 300 K. Another order, even of nearly the same energy, can halve or double a heavy mass.", "Values are capped at 50 mₑ. A heavier mass is only rough, and the interpolation's noise can make it far too light.", "The calculated cell is nearly 8 copies of a smaller one. That folds the bands, so the next band can be the same one, brought from another wavevector.", "These masses can depend strongly on the U, and with the same U two codes differed by a quarter in one of our tests. Real carriers in such a crystal may hop as small polarons, which are left out.", "The remaining notes are on the crystal's structure and ground state.", "In our tests on oxides, the gap in r²SCAN with a U missed measured ones by 0.5 eV on average, and was about as often too wide as too narrow.", "r²SCAN+U can choose the wrong magnetic order, or give one to a crystal that really has none."], "caution": "Some of these results are doubtful; see the notes after them.", "structure": {"cell": {"a": 5.035, "b": 5.824, "c": 5.088, "beta": 109.35}, "sites": [["Li", "1a", 0, 0, 0], ["Li", "1b", 0, 0.5, 0], ["Li", "2j", 0.5, 0.2463, 0], ["Cr", "1g", 0.5, 0, 0.5], ["Cr", "2k", 0, 0.2494, 0.5], ["V", "1h", 0.5, 0.5, 0.5], ["O", "2m", 0.2438, 0, 0.7266], ["O", "2n", 0.2359, 0.5, 0.7294], ["O", "4o", 0.2571, 0.2477, 0.2724]], "relaxed_in": "r²SCAN+U (U = 1 eV on Cr and 1 eV on V)", "starting_structure": "a calculated one from the Materials Project"}, "values": {"electron_mass_mₑ": "over 50", "electron_masses_by_direction_mₑ": {"along a": "over 50", "along b": "over 50", "normal to the ab plane": "over 50"}, "electron_density_of_states_mass_mₑ": 22, "effective_density_of_conduction_states_at_300_K_per_cm3": 2.6e+21, "distance_to_the_next_conduction_band_of_its_spin_eV": 1.05, "hole_mass_mₑ": 21, "hole_masses_by_direction_mₑ": {"along a": 8.4, "along b": "over 50", "normal to the ab plane": "over 50"}, "hole_density_of_states_mass_mₑ": 17, "effective_density_of_valence_states_at_300_K_per_cm3": 1.8e+21, "distance_to_the_next_valence_band_of_its_spin_eV": 0.04}, "ground_state": {"method": "r²SCAN+U", "program": "dft", "energy_above_hull_meV_per_atom": 5, "magnetic_order": "antiferromagnetic", "kind_of_order_is_decided_in_this_method": false}, "notes_on_the_results": {"notes": ["Electrons: 60 mₑ along a, 140 along b and 570 normal to the ab plane, with a harmonic mean of 120. Their density-of-states mass, with all bands and valleys, is 21.9 mₑ. At the edge's own wavevector, the next band of its spin lies 1.19 eV higher. Among the states within 0.1 eV of the edge, that vertical distance falls to about 1.05 eV.", "Holes: 8.36 mₑ along a, 66 along b and 110 normal to the ab plane, with a harmonic mean of 20.9. Their density-of-states mass, with all bands and valleys, is 17.2 mₑ. At the edge's own wavevector, the next band of its spin lies 0.21 eV lower. Among the states within 0.1 eV of the edge, that vertical distance falls to about 0.04 eV.", "The gap of these bands, 1.62 eV, is well under HSE06's, 3.12, but HSE06 can overstate the gaps of such compounds, so either may be the nearer.", "A check of the slopes at some points suggests that the interpolation makes the holes about 12% too heavy.", "The remaining notes are on the crystal's structure and ground state.", "The magnetic order is undecided, since the lowest states are too close to rank with confidence.", "The gap depends on the order: in r²SCAN+U and on the same k-points, another state, with a net moment of 1.0 μB per formula unit, has a gap that is 0.28 eV narrower.", "In its magnetic order, a distortion shifts atoms by up to 0.02 Å, which is averaged out in the structure that is given."], "on_the_method": {"known_error": "We have no test on magnets or on bands as narrow as its electrons' and holes', whose masses depend strongly on the functional and the U, and whose real carriers often hop as small polarons."}}, "run_times": {"this_property": ["r²SCAN+U single point with band energies, 4 runs (32 atoms, 160 k-points, spin-polarised): from 39 s (bands at 98 k-points) to 7.6 min (bands at 320 k-points) on 16 vCPUs, summing to 15 min.", "BoltzTraP2, band interpolation and Boltzmann transport (32 atoms, 6 bands, 130 irreducible k-points): 5 s on 4 vCPUs (Intel Xeon).", "Together these used 4.0 vCPU-hours."]}}